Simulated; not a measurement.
{"formula": "Cs3As2Cl9", "space_group": "P-3m1", "property": "second-order optical susceptibility", "method": {"name": "the symmetry of the structure as r²SCAN+rVV10 relaxed it, within 0.03 Å", "program": "dft", "known_error": "It is exact for that structure, but the relaxation can lose a weak distortion, and can't find one that the starting structure's symmetry forbids."}, "notes": ["The remaining notes are on the crystal's structure and ground state.", "The gap of a halide in r²SCAN+rVV10 is typically 25 to 35% too narrow, by our tests."], "structure": {"cell": {"a": 7.311, "c": 8.918}, "sites": [["Cs", "1a", 0, 0, 0], ["Cs", "2d", "1/3", "2/3", 0.3239], ["As", "2d", "1/3", "2/3", 0.8124], ["Cl", "3e", 0.5, 0, 0], ["Cl", "6i", 0.1782, 0.8218, 0.6697]], "relaxed_in": "r²SCAN+rVV10", "starting_structure": "a calculated one from the Materials Project"}, "values": {"powder_d_pm_per_V": 0.0, "largest_d_with_pump_and_harmonic_polarised_alike_pm_per_V": 0.0}, "ground_state": {"method": "r²SCAN+rVV10", "program": "dft", "energy_above_hull_meV_per_atom": 0, "magnetic_order": "none"}, "notes_on_the_results": {"notes": ["It is zero, since the crystal has an inversion centre.", "The remaining notes are on the crystal's structure and ground state.", "The crystal's relaxation began in space group P321 with 14 atoms in the primitive cell, and ended within 0.03 Å of the higher symmetry of space group P-3m1."]}}